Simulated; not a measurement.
{"reaction": "GeMe3(NHMe) → GeHMe3 + HN=CH2", "what": "β-Hydride elimination from NHMe in trimethyl(methylamino)germane, in the gas", "ligands": {"Me": "methyl", "NHMe": "methylamido"}, "about": "Each species is calculated as one uncharged molecule in vacuum, in its lowest form found, whatever its form in a real solid, liquid or vapour. Molecules are chosen to fill series, and some have never been made.", "series": ["β-Hydride elimination from NHMe in MMe3(NHMe), in the gas", "β-Hydride elimination from X in GeMe3X, in the gas", "β-Hydride elimination from NHMe in Ge(NHMe)Z3, in the gas"], "method": {"program": "The DFT code, in Gaussian basis sets, with all electrons and scalar relativity (X2C).", "structures": "Shapes, conformers and spins were searched with the learned potential OrbMol-v2. The lowest few of each spin were then relaxed in PBE0-D3(BJ), which also gave the harmonic vibrations. That used x2c-TZVPPall on C and H, and the energies' basis on other atoms.", "energies": "Single points on those structures, each with a search for lower electronic states, in x2c-TZVPPall (quadruple zeta from K on) with added diffuse functions, and with no counterpoise correction. Open shells are unrestricted, and so is a singlet where that lowers it. Each species has the spin that is lowest in ωB97M-V, which is the main method. ωB97M(2) is a double hybrid.", "CCSD(T)": "On restricted Hartree–Fock orbitals, in x2c-TZVPPall, plus MP2's change on going to x2c-QZVPPall with added diffuse functions. Hf to Hg instead have cc-pwCVTZ-PP and cc-pwCVQZ-PP, with core potentials. The valence is correlated, with any shells just under it, and the rest is frozen. It isn't extrapolated to a complete basis.", "thermal_terms": "An ideal gas at 1 bar, of rigid rotors with PBE0-D3(BJ)'s unscaled harmonic vibrations. The entropy of modes under about 100 cm⁻¹ is damped by Grimme's formula. Only one conformer counts, so entropies and free energies of floppy molecules are rough. All the methods share these terms, and the spin–orbit shift.", "charges_and_bond_orders": "Intrinsic charges and spin populations come from the DFT code's own form of intrinsic atomic orbitals, and bond orders are Wiberg–Mayer indices in similar orbitals.", "spin_orbit_coupling": "Only degenerate radicals' first-order lowering is counted, from their PBE0 orbitals, or for a free atom from the DFT code's built-in PBE atom."}, "check_against_measurements": "This kind of step is unchecked, as the check had no such case. On 16 measured enthalpies of reductive elimination (of H2, CH4, SiH4 or a halogen, mostly from groups 13 and 14), ωB97M-V is off by a mean of 11 kJ/mol (3.7%), and passes the marks that were set beforehand.", "check_of_the_search": "Of 139 random reactions that were searched again, with 2.5 times the effort and other random starts, 0 of 263 species and 2 of 32 saddles came out over 4 kJ/mol lower. The largest fall in a barrier was 41 kJ/mol (13%). The reaction enthalpies moved by a mean of 0.1 kJ/mol (0.04%). That leaves out 1 whose repeat hadn't ended.", "products_less_reactants": {"enthalpy_at_298_K_kJ_per_mol": {"ωB97M-V": 116.3, "PBE0-D3(BJ)": 126.8, "r²SCAN-D4": 120.5, "ωB97M(2)": 117.7, "CCSD(T)": 113.9}, "agreement": "The 5 values agree on its sign. They span 13 kJ/mol, or 11% of ωB97M-V's.", "its_parts_kJ_per_mol": {"ωB97M-V electronic energy": 131.4, "spin–orbit shift": 0.0, "PBE0-D3(BJ) zero-point energy": -16.4, "heating to 298 K": 1.3}, "PBE0-D3(BJ)_entropy_at_298_K_J_per_mol_K": 145, "ωB97M-V_Gibbs_energy_at_1_bar_kJ_per_mol": {"298 K": 73, "500 K": 42, "700 K": 12}, "D3(BJ)_dispersion's_part_of_PBE0's_value_kJ_per_mol": 10.5}, "barrier": {"path": "One step, in the reactant's spin, in which a hydrogen moves from the ligand's β carbon to the centre, through a four-membered ring. No other mechanism was searched, and one may be faster.", "search": "It's the lowest found in 16 tries with the learned potential OrbMol-v2, refined in PBE0-D3(BJ). It was followed downhill to both sides in PBE0-D3(BJ) too.", "check_against_measurements": "This reaction counts as unchecked, as the check had too few cases like it. A check on 9 measured activation energies (of β-hydride elimination from alkyls of B, Al and Ga, and of the decay of SiH4, Si2H6 and GeH4) missed its marks, as only 5 gave a saddle in PBE0. With ωB97M-V added for such saddles, 9 of the same cases give one, and ωB97M-V is off by a mean of 10 kJ/mol (6.3%), and most on Si2H6, whose saddle lies under its products. Its changes between like molecules are 83% off, and too few are clear for a verdict.", "from_the_separate_reactants_to_the_saddle_without_tunnelling": {"enthalpy_at_298_K_kJ_per_mol": {"ωB97M-V": 315.1, "PBE0-D3(BJ)": 306.9, "r²SCAN-D4": 298.1, "ωB97M(2)": 321.2, "CCSD(T)": 321.5}, "agreement": "The 5 values agree on its sign. They span 23 kJ/mol, or 7% of ωB97M-V's.", "its_parts_kJ_per_mol": {"ωB97M-V electronic energy": 331.0, "spin–orbit shift": 0.0, "PBE0-D3(BJ) zero-point energy": -13.7, "heating to 298 K": -2.2}, "PBE0-D3(BJ)_entropy_at_298_K_J_per_mol_K": -18, "ωB97M-V_Gibbs_energy_at_1_bar_kJ_per_mol": {"298 K": 320, "500 K": 323, "700 K": 325}, "D3(BJ)_dispersion's_part_of_PBE0's_value_kJ_per_mol": -1.7}, "saddle_in_PBE0-D3(BJ)": {"imaginary_wavenumber_cm⁻¹": 754, "breaking": [{"bond": "C–H", "length_Å": 1.348, "order": 0.49}, {"bond": "Ge–N", "length_Å": 2.342, "order": 0.22}], "forming": [{"bond": "Ge–H", "length_Å": 1.764, "order": 0.32}], "moving_hydrogen's_intrinsic_charge_e": -0.03, "centre's_intrinsic_charge_e": 1.15, "atoms_Å": "Ge 0.000 0.000 0.000; C 0.153 0.170 -1.922; H -0.738 0.669 -2.306; H 0.268 -0.810 -2.380; H 1.024 0.780 -2.163; C -0.638 -1.569 0.934; H -0.063 -1.689 1.852; H -1.693 -1.450 1.186; H -0.472 -2.448 0.317; C -1.174 1.490 0.607; H -1.173 1.560 1.696; H -2.197 1.291 0.275; H -0.848 2.443 0.189; C 2.266 -0.104 0.756; N 2.045 -1.137 -0.103; H 1.346 0.881 0.724; H 2.128 -0.336 1.817; H 3.105 0.594 0.623; H 2.485 -0.935 -0.994"}}, "rates": {"method": "Transition-state theory for this one path, with no tunnelling or recrossing. It's capped where the step or its reverse would outrun the collisions of hard spheres 5 Å across. It's the forward rate alone, in the high-pressure limit, so a small molecule at a reactor's pressure can be far slower, and a surface far faster. The rates aren't checked against measurements, and an error of 10 kJ/mol changes one 8-fold at 300 °C. The methods share their entropies, whose error can be tenfold too, and isn't in the spread.", "200 °C": {"log10_of_the_rate_per_s": {"ωB97M-V": -22.6, "PBE0-D3(BJ)": -21.7, "r²SCAN-D4": -20.8, "ωB97M(2)": -23.3, "CCSD(T)": -23.3}, "spread_across_methods_in_powers_of_ten": 2.6, "in_ωB97M-V": {"set_by": "the saddle", "ΔH_kJ_per_mol": 314, "log10_of_the_prefactor_of_exp(−ΔH/RT)_per_s": 12.1}}, "300 °C": {"log10_of_the_rate_per_s": {"ωB97M-V": -16.4, "PBE0-D3(BJ)": -15.7, "r²SCAN-D4": -14.9, "ωB97M(2)": -17.0, "CCSD(T)": -17.0}, "spread_across_methods_in_powers_of_ten": 2.1, "in_ωB97M-V": {"set_by": "the saddle", "ΔH_kJ_per_mol": 314, "log10_of_the_prefactor_of_exp(−ΔH/RT)_per_s": 12.2}}, "400 °C": {"log10_of_the_rate_per_s": {"ωB97M-V": -12.1, "PBE0-D3(BJ)": -11.4, "r²SCAN-D4": -10.8, "ωB97M(2)": -12.5, "CCSD(T)": -12.6}, "spread_across_methods_in_powers_of_ten": 1.8, "in_ωB97M-V": {"set_by": "the saddle", "ΔH_kJ_per_mol": 314, "log10_of_the_prefactor_of_exp(−ΔH/RT)_per_s": 12.3}}}, "species": [{"species": "GeMe3(NHMe)", "name": "trimethyl(methylamino)germane", "formula": "C4H13GeN", "spin": "singlet", "starts_relaxed": {"by the learned potential": 24, "by DFT, until clearly higher": 1}, "in_PBE0-D3(BJ)": {"bonds_to_the_centre": [{"ligand": "Me", "count": 1, "distances_Å": {"Ge–C": 1.956}, "bond_order": 0.86, "relaxed_force_constant_N_per_m": 248, "ligand's_intrinsic_charge_e": -0.27}, {"ligand": "Me", "count": 2, "distances_Å": {"Ge–C": 1.944}, "bond_order": 0.91, "relaxed_force_constant_N_per_m": 264, "ligand's_intrinsic_charge_e": -0.25}, {"ligand": "NHMe", "count": 1, "distances_Å": {"Ge–N": 1.847}, "bond_order": 0.86, "relaxed_force_constant_N_per_m": 307, "ligand's_intrinsic_charge_e": -0.35}], "angles_degrees": {"C–Ge–C": [110, 111, 112], "C–Ge–N": [106, 107, 112]}, "centre's_charge_e": {"intrinsic": 1.12, "Bader": 1.76}, "dipole_moment_D": 0.79, "highest_filled_level_eV": -6.24, "orbital_gap_eV": 5.96, "zero_point_energy_kJ_per_mol": 430.2, "entropy_at_298_K_J_per_mol_K": 430, "strongest_harmonic_infrared_bands_[cm⁻¹,km/mol]": [[526, 86], [836, 137], [1128, 81], [2973, 92], [3056, 67]], "atoms_Å": "Ge 0.000 0.000 0.000; C 0.082 0.337 -1.925; H -0.920 0.496 -2.327; H 0.533 -0.511 -2.443; H 0.679 1.226 -2.132; C -0.939 -1.662 0.369; H -0.963 -1.847 1.443; H -1.964 -1.610 0.000; H -0.443 -2.501 -0.120; C -0.830 1.516 0.893; H -0.855 1.346 1.969; H -1.851 1.654 0.534; H -0.274 2.434 0.698; C 2.671 0.834 0.503; N 1.682 -0.199 0.737; H 2.259 1.807 0.781; H 3.550 0.675 1.133; H 3.019 0.913 -0.538; H 2.066 -1.119 0.577"}}, {"species": "GeHMe3", "name": "trimethylgermane", "formula": "C3H10Ge", "spin": "singlet", "starts_relaxed": {"by the learned potential": 16, "by DFT, until clearly higher": 1}, "in_PBE0-D3(BJ)": {"bonds_to_the_centre": [{"ligand": "H", "count": 1, "distances_Å": {"Ge–H": 1.539}, "bond_order": 0.93, "relaxed_force_constant_N_per_m": 255, "ligand's_intrinsic_charge_e": -0.12}, {"ligand": "Me", "count": 3, "distances_Å": {"Ge–C": 1.95}, "bond_order": 0.93, "relaxed_force_constant_N_per_m": 259, "ligand's_intrinsic_charge_e": -0.25}], "angles_degrees": {"C–Ge–C": [110], "C–Ge–H": [109]}, "centre's_charge_e": {"intrinsic": 0.86, "Bader": 1.55}, "dipole_moment_D": 0.51, "highest_filled_level_eV": -8.25, "orbital_gap_eV": 8.06, "zero_point_energy_kJ_per_mol": 308.7, "entropy_at_298_K_J_per_mol_K": 348, "strongest_harmonic_infrared_bands_[cm⁻¹,km/mol]": [[601, 93], [845, 185], [863, 59], [2094, 179], [3147, 56]], "atoms_Å": "Ge 0.000 0.000 0.000; H 0.802 0.991 -0.862; C -1.352 0.980 1.007; H -0.884 1.719 1.659; H -1.932 0.293 1.624; H -2.035 1.498 0.332; C -0.859 -1.306 -1.164; H -1.434 -2.017 -0.569; H -0.113 -1.858 -1.738; H -1.536 -0.812 -1.862; C 1.216 -0.905 1.227; H 0.664 -1.613 1.847; H 1.983 -1.451 0.678; H 1.708 -0.184 1.881"}}, {"species": "HN=CH2", "name": "methanimine", "formula": "CH3N", "smiles": "C=N", "spin": "singlet"}], "run_times": ["search over shapes, conformers and spins, with the learned potential OrbMol-v2, 3 runs (5 to 19 atoms): 16 to 98 s each on 4 vCPUs (AMD EPYC).", "PBE0-D3(BJ) relaxations and vibrations, in the DFT code (19 atoms): 117 s on 8 vCPUs (AMD EPYC).", "single points in four functionals, with PBE0's charges and bond orders, in the DFT code, 2 runs (19 atoms): 129 to 132 s each on 8 vCPUs (AMD EPYC).", "PBE0-D3(BJ) relaxations and vibrations, in the DFT code, 2 runs (5 to 14 atoms): 31 to 91 s each on 4 vCPUs (AMD EPYC).", "single points in four functionals, with PBE0's charges and bond orders, in the DFT code, 2 runs (5 to 14 atoms): 21 to 69 s each on 4 vCPUs (AMD EPYC).", "CCSD(T) in a triple-zeta basis, and MP2 in a quadruple-zeta one, in the DFT code, 3 runs (14 to 19 atoms): 48 to 249 s each on 16 vCPUs (AMD EPYC).", "CCSD(T) in a triple-zeta basis, and MP2 in a quadruple-zeta one, in the DFT code (5 atoms): 10 s on 4 vCPUs (AMD EPYC).", "search for the saddle point, with the learned potential OrbMol-v2 (19 atoms): 356 s on 4 vCPUs (AMD EPYC).", "PBE0-D3(BJ) saddle search and vibrations, in the DFT code (19 atoms): 383 s on 8 vCPUs (AMD EPYC)."]}